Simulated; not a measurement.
{"formula": "Zr3N4", "space_group": "Pnma", "property": "point defect", "of": {"defect": "Sc on Zr's site", "site": ["Zr", "4c", 0.2308, 0.25, 0.8529]}, "method": {"name": "r²SCAN supercell at one k-point, searched from several starting structures in PBEsol, relaxed in VASP, given its energies by single points in our DFT code, corrected for its size, and set against HSE06's band edges", "program": "VASP 6.6.1 for the supercells' structures, with our DFT code for their energies, our DFT code for the band edges and the permittivity, and pydefect 0.10.1 for the correction", "known_error": "Twenty-four acceptors' levels were 0.26 eV from measured ones on average, and mostly too deep; formation energies were 0.5 eV off for Schottky and Frenkel pairs, nearly all in halides, and a like calculation of neutral oxygen vacancies was 0.8 eV off. All those tests but the oxygen vacancies' had VASP's energies for the supercells, and not our DFT code's. The cells weren't relaxed again in our DFT code, which would usually change the energies only slightly."}, "notes": ["Charges from +1 to −1 were calculated, in a supercell of 84 atoms whose images lie 9.8 Å apart. There, at one mean-value k-point, away from Γ, VASP relaxed nine defect structures with PBEsol, and then, with r²SCAN, the best at each charge that the defect held. A relaxation stops, often at its first step in the second functional, once it is predicted to gain under 4 meV more in the first or 8 meV in the second, and that gain is counted. One that runs out of steps may have up to 50 meV left. The size correction (after Kumagai and Oba) uses a static permittivity of 46 to 70 by axis. Of three sites it is on the one that is lowest at a charge of −1, by 0.11 and 0.22 eV in PBEsol. Its other charges were started only there, and on another site its levels may differ.", "Where Sc has a partly filled d or f shell, its levels are less sure, since r²SCAN misplaces such a shell.", "Only the nearest neighbours are listed, so longer bonds may be left out.", "The remaining notes are on the crystal's structure and ground state.", "The gap in r²SCAN is typically 20 to 30% too narrow, by our tests."], "caution": "Some of these results are doubtful; see the notes after them.", "structure": {"cell": {"a": 9.797, "b": 3.282, "c": 10.817}, "sites": [["Zr", "4c", 0.0691, 0.25, 0.1249], ["Zr", "4c", 0.1069, 0.25, 0.5935], ["Zr", "4c", 0.2308, 0.25, 0.8529], ["N", "4c", 0.006, 0.25, 0.7745], ["N", "4c", 0.2624, 0.25, 0.2151], ["N", "4c", 0.3567, 0.25, 0.4819], ["N", "4c", 0.397, 0.25, 0.9723]], "relaxed_in": "r²SCAN", "starting_structure": "a calculated one from the Materials Project"}, "values": {"host_band_gap_eV": 1.98, "stable_charges": null, "transition_levels": [{"charges": "0/-1", "above_valence_band_eV": null, "below_conduction_band_eV": null}], "formation_energy_with_fermi_level_at_valence_band_top_eV": {"0": 2.03, "-1": 2.03}, "formation_energy_with_fermi_level_in_mid_gap_eV": 1.04, "growth_for_these_energies": {"chemical_potentials_from_elements_at_0_K_eV": {"Sc": -3.68, "Zr": -3.16}, "in_equilibrium_with": ["solid Zr₄N₅ from OQMD", "solid ScZrN₂ from OQMD"]}}, "ground_state": {"method": "r²SCAN", "program": "our DFT code", "energy_above_hull_meV_per_atom": 0, "magnetic_order": "none"}, "notes_on_the_results": {"notes": ["Aligned by the mean electrostatic potential, HSE06's valence-band top lies 0.42 eV below r²SCAN's, and its conduction-band bottom 0.15 eV above r²SCAN's, whose gap is 1.41 eV with the supercell's settings. Unless it is said below, a deep level stays put while those edges move, so its depth changes by that edge's shift.", "The formation energies and levels are from single points in our DFT code with r²SCAN, at the same k-point, on the structures that VASP relaxed: the perfect cell's and the defect's at charges of +1 and −1. The elements' energies are our DFT code's too, as the chemical potentials are. The structures, the spins, the orbitals that decide which states count and the band masses are VASP's. So are r²SCAN's own gap and band edges above.", "At a charge of −1, it has 6 N at 2.08 to 2.37 Å, where Zr had 6 N at 2.08 to 2.36 Å.", "By these energies the crystal can't form from N₂ at 1000 K and 1 bar (−1.03 eV for N), so the growth that needs the least of that gas is taken, whether or not it is the best.", "With two or more holes, this defect may have a lower structure than the search found, since the atoms around it can then bond or move in more ways than were tried. So the values that this is likeliest to change aren't given, and the others are for the structures that were found."]}, "run_times": {"this_property": ["Our DFT code, r²SCAN single point, 4 runs: from 14 s (28 atoms, 32 k-points) to 2.2 min (84 atoms, 1 k-point, charged cell) on 4 vCPUs, summing to 4.1 min.", "Our DFT code, HSE06 single point with band energies (28 atoms, 48 k-points, bands at 1 k-point): 4.0 min on 16 vCPUs (AMD EPYC).", "Our DFT code, r²SCAN single point with band energies (28 atoms, 81 k-points, bands at 4 k-points): 9 s on 16 vCPUs (AMD EPYC).", "Our DFT code, r²SCAN DFPT Γ-point phonons, permittivity and Born charges with their ground state (28 atoms, 84 k-points, further k-points of its own for the field's response): 3.0 min on 16 vCPUs (AMD EPYC).", "pydefect, finite-size charge corrections, 11 runs: 2 to 3 s each on 4 vCPUs (AMD EPYC), summing to 29 s.", "Its runs, timed or not, include those on the perfect crystal, and any on an element, but not those behind its hull of competing phases."]}}